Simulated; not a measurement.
{"material": "amorphous SiO₂/largely crystalline HfO₂ with an oxide layer of 50% Mg and 50% Sr, at 10.9×10¹⁴ cations/cm²", "family": "thinner and thicker dipole layers between amorphous silica and largely crystalline hafnia", "design": {"dopant": "Mg", "codopant": "Sr", "share": 50, "cations": 12}, "added_cations_1e14_per_cm2": {"Mg": 5.44, "Sr": 5.44}, "method": "Learned potentials made this structure. NEP89 quenched the two films, and PET-MAD relaxed them, and then, with every mass set to 25 u, melted the middle of the stack at 5000 K, held it at 3200 K for 4.5 ps, cooled it to 1400 K in 9 ps and then to 100 K, and relaxed it. r²SCAN at 500 eV (PAW, Γ point, dipole correction) then relaxed it for up to 12 steps, towards 0.12 eV/Å. Atoms tagged 0 stayed where the potentials put them, and those tagged 2 moved as one body. The undoped stacks' and crystalline oxides' values were calculated beforehand in the DFT code, with the same PAW files. A threshold shift is the vacuum step of a blank, which is the same stack with a layer of HfO₂, less this stack's. The blank's layer has as many cations as this one. What HSE06 adds to the blank is taken from a blank with eight. No cell was tested for whether bonds still join the silica to the hafnia.", "check_against_measurements": "At this dose the method failed its check. With La, Al and Y, mean shifts from the blank were 0.37 V off, where predicting no shift gives 0.29, though the three came out in the measured order. From the stack with no layer, which wasn't the check's zero, they were 0.20 V off. The measured values were interpolated or scaled from other doses, and the other elements and quantities are unchecked at this one. Measured with Mg alone, in other stacks: −0.2 V (Ritzenthaler et al., ICICDT 2015) and −0.5 V (Sato et al., VLSI Symposium 2008), both at unknown doses. Measured with Sr alone, in other stacks: the most negative of five caps of unknown dose (Kirsch et al., Applied Physics Letters, 2008), whose shifts were 0.25 to 0.6 V in size (Sivasubramani et al., VLSI Symposium 2007).", "limits": "There is no silicon channel, gate metal or fixed charge, and the layer was put at the interface by hand. The potentials have no explicit long-range electrostatics. PET-MAD's energies favour large dipoles more than r²SCAN's do, so it probably exaggerates differences between layers. The slab's free faces can set its gap. The melt's height is fixed by an assumed volume for each oxide, which the added thickness mostly repeats.", "note": "This is one small glass. Its step scatters from glass to glass by 0.6 to 1.2 V, depending on the layer, so only the mean of many is a prediction. A state's shares are as the DFT code divides it among the atoms, and another division would give other shares.", "zero_of_the_shifts": "The blank only adds HfO₂ to HfO₂, which should shift nothing, yet its vacuum step lies 0.41 ± 0.05 V from that of the stack with no layer, for an unknown cause. So the zero of these shifts is unsure by about that much, and those from the blank were mostly more negative than the measured ones.", "threshold_shift_of_all_cells_V": {"mean": -1.234, "standard_error": 0.091, "cells": 128, "mean_from_the_stack_with_no_layer": -0.824}, "r2SCAN": {"vacuum_step_hafnia_less_silica_eV": 1.19, "slab_gap_eV": 3.004, "highest_filled_state_shares": {"O": 0.95, "Si": 0.0, "Hf": 0.05, "Mg": 0.0, "Sr": 0.0}, "lowest_empty_state_shares": {"O": 0.66, "Si": 0.31, "Hf": 0.0, "Mg": 0.01, "Sr": 0.01}, "threshold_shift_V": -2.754, "largest_force_left_eV_per_angstrom": 0.101, "dopants": {"Mg": {"effective_coordination_number": 4.01, "oxygen_bond_angstrom": 2.01, "share_of_its_oxygens_on_Si": 0.45, "share_of_its_oxygens_on_Hf": 0.64}, "Sr": {"effective_coordination_number": 5.38, "oxygen_bond_angstrom": 2.545, "share_of_its_oxygens_on_Si": 0.45, "share_of_its_oxygens_on_Hf": 0.71}}, "Si_O_Si_bridges": 40, "oxygens_on_one_Si": 16, "O_O_bonds": 0}, "structure_from_the_learned_potentials": {"cell_angstrom": [10.5, 10.5, 30.0], "elements": "O O O O O O Si O O O O O Si Si O O Si O O Si O O Si Si O O O Si O Si Si O O O O O Si O O O Si O O Si Si Si O Si Si Si Si Si O O Si Si O O O O O Si O O Si O O O O O O O Hf O Hf Hf O Hf Hf Hf O Hf O O O O O O O Hf Hf O Hf Hf O O O O Hf O O O Hf O O O O Hf O O O O O Hf O O O Hf Hf Hf O Hf O O O Hf Hf O O O O O O O O O O Hf Hf O O O Hf O Mg O O Sr Sr Mg O O Sr O Sr Mg Mg O O Sr O Sr O Mg O O O Mg", "tags": "110111010000111101000011111101010110011010100010111110011111100110000001211121212222122121212111212211212112111221112111122221221122122221211122111111111111111111111111", "positions_angstrom": [[9.411, 3.613, 12.258], [5.755, 8.628, 10.862], [5.738, 10.232, 6.465], [9.934, 7.312, 12.41], [3.778, 5.712, 13.261], [7.548, 8.394, 12.819], [6.43, 6.566, 7.693], [2.246, 7.829, 14.156], [1.25, 0.537, 7.578], [0.655, 1.933, 5.458], [3.642, 8.702, 6.903], [6.142, 5.999, 9.215], [3.733, 1.835, 13.61], [5.779, 5.276, 10.59], [10.041, 1.441, 9.321], [8.427, 7.86, 10.397], [0.728, 7.141, 8.094], [2.24, 1.678, 9.747], [9.621, 7.134, 5.547], [8.644, 1.46, 8.432], [10.139, 5.967, 7.851], [3.02, 0.403, 5.785], [3.184, 4.647, 12.088], [8.71, 0.374, 14.805], [10.401, 9.6, 11.183], [7.507, 2.332, 9.188], [0.561, 7.392, 9.748], [1.08, 4.011, 15.571], [0.461, 9.756, 5.352], [10.051, 8.116, 10.841], [0.999, 1.764, 8.614], [4.228, 4.983, 10.848], [2.16, 6.698, 7.442], [3.281, 7.657, 11.624], [2.554, 0.739, 13.887], [4.944, 6.432, 6.979], [1.363, 0.512, 5.961], [5.038, 1.728, 10.306], [9.018, 0.975, 16.237], [7.773, 0.113, 8.206], [3.734, 0.886, 9.795], [8.379, 9.39, 6.036], [4.018, 2.48, 15.117], [7.14, 9.61, 7.093], [4.124, 10.233, 6.842], [3.674, 7.267, 7.614], [6.513, 6.304, 11.669], [10.28, 2.947, 6.442], [3.436, 7.35, 13.213], [9.041, 8.063, 13.632], [4.123, 8.413, 10.5], [6.566, 2.334, 10.499], [1.706, 4.869, 11.636], [0.056, 8.493, 7.498], [9.87, 8.713, 6.046], [7.1, 7.801, 11.316], [7.064, 0.125, 14.847], [4.714, 8.264, 13.72], [3.392, 3.066, 12.589], [5.434, 4.918, 16.172], [7.42, 1.736, 11.739], [9.252, 5.818, 6.495], [8.962, 2.128, 6.98], [6.506, 3.896, 10.868], [8.271, 2.68, 12.849], [9.746, 4.379, 5.851], [3.961, 7.389, 9.209], [6.796, 8.162, 7.756], [7.65, 5.815, 6.9], [4.055, 0.388, 8.336], [0.745, 3.134, 7.758], [3.554, 9.962, 10.577], [5.148, 6.599, 23.118], [7.493, 1.086, 18.717], [3.425, 1.902, 20.162], [5.115, 6.589, 17.272], [5.147, 2.715, 24.591], [8.092, 7.457, 16.953], [3.397, 4.011, 24.221], [3.536, 9.401, 18.047], [1.648, 2.716, 24.593], [6.899, 9.262, 24.219], [10.398, 0.232, 22.832], [6.898, 2.761, 22.637], [8.678, 6.684, 20.853], [5.15, 7.967, 24.589], [5.147, 10.407, 24.643], [3.586, 7.781, 16.697], [3.396, 2.76, 22.636], [2.44, 1.199, 16.068], [3.398, 9.261, 24.219], [1.506, 1.629, 20.997], [6.895, 4.011, 24.221], [10.341, 2.711, 20.583], [0.626, 8.664, 19.704], [5.245, 6.27, 20.954], [3.398, 0.233, 22.829], [1.79, 9.992, 16.852], [8.646, 6.597, 23.119], [10.401, 8.012, 22.632], [3.742, 7.829, 19.388], [8.702, 1.595, 20.973], [10.398, 9.259, 24.22], [2.805, 2.234, 17.803], [3.399, 5.484, 22.832], [2.691, 3.862, 20.007], [5.151, 1.278, 21.06], [1.647, 6.597, 23.117], [0.122, 2.277, 18.646], [0.011, 4.373, 16.775], [6.796, 6.82, 18.456], [8.648, 7.966, 24.59], [8.647, 10.408, 24.648], [6.824, 2.213, 20.24], [0.831, 5.044, 14.403], [5.063, 2.599, 19.008], [10.399, 2.759, 22.639], [6.622, 0.25, 17.144], [10.479, 6.788, 19.847], [1.404, 4.043, 18.35], [1.742, 6.0, 18.612], [5.149, 1.348, 23.118], [3.399, 8.01, 22.634], [1.647, 5.157, 24.644], [5.147, 5.157, 24.645], [4.546, 3.412, 17.199], [1.648, 1.347, 23.12], [8.649, 2.716, 24.594], [5.506, 9.627, 18.314], [10.488, 4.566, 19.868], [8.644, 5.157, 24.647], [6.896, 5.483, 22.831], [1.768, 6.691, 21.048], [6.901, 8.012, 22.633], [1.647, 7.966, 24.588], [6.9, 0.235, 22.831], [1.649, 10.407, 24.646], [3.401, 5.848, 20.118], [10.397, 4.011, 24.223], [6.369, 7.36, 15.898], [6.205, 2.228, 16.628], [7.518, 3.896, 19.607], [8.65, 1.349, 23.122], [10.395, 5.484, 22.833], [3.487, 9.031, 15.144], [7.236, 3.348, 13.892], [4.365, 5.103, 18.434], [0.62, 1.067, 12.183], [8.53, 3.133, 17.387], [5.945, 9.761, 13.412], [8.861, 7.076, 14.882], [3.048, 10.44, 19.68], [6.358, 5.724, 14.146], [8.094, 9.316, 17.308], [6.16, 8.592, 20.369], [6.076, 2.015, 14.709], [2.317, 8.726, 20.725], [2.457, 4.386, 16.45], [1.041, 2.423, 15.284], [1.221, 6.873, 16.276], [9.078, 1.426, 13.602], [10.131, 10.368, 18.35], [4.257, 0.01, 16.271], [7.098, 5.663, 20.233], [9.485, 9.514, 14.24], [5.086, 1.044, 13.24], [9.746, 6.964, 17.92], [0.12, 5.102, 12.64]]}, "structure_after_r2SCAN": {"cell_angstrom": [10.5, 10.5, 30.0], "elements": "O O O O O O Si O O O O O Si Si O O Si O O Si O O Si Si O O O Si O Si Si O O O O O Si O O O Si O O Si Si Si O Si Si Si Si Si O O Si Si O O O O O Si O O Si O O O O O O O Hf O Hf Hf O Hf Hf Hf O Hf O O O O O O O Hf Hf O Hf Hf O O O O Hf O O O Hf O O O O Hf O O O O O Hf O O O Hf Hf Hf O Hf O O O Hf Hf O O O O O O O O O O Hf Hf O O O Hf O Mg O O Sr Sr Mg O O Sr O Sr Mg Mg O O Sr O Sr O Mg O O O Mg", "tags": "110111010000111101000011111101010110011010100010111110011111100110000001211121212222122121212111212211212112111221112111122221221122122221211122111111111111111111111111", "positions_angstrom": [[9.459, 3.344, 12.275], [5.74, 8.577, 10.872], [5.738, 10.232, 6.465], [9.898, 7.183, 12.367], [3.755, 5.498, 13.137], [7.521, 8.264, 12.825], [6.43, 6.566, 7.693], [2.17, 7.528, 14.08], [1.25, 0.537, 7.578], [0.655, 1.933, 5.458], [3.642, 8.702, 6.903], [6.142, 5.999, 9.215], [3.783, 1.586, 13.512], [5.761, 5.209, 10.561], [10.038, 1.43, 9.302], [8.39, 7.789, 10.389], [0.728, 7.141, 8.094], [2.246, 1.668, 9.721], [9.621, 7.134, 5.547], [8.644, 1.46, 8.432], [10.139, 5.967, 7.851], [3.02, 0.403, 5.785], [3.186, 4.416, 11.983], [8.684, 0.13, 14.816], [10.352, 9.538, 11.205], [7.49, 2.347, 9.134], [0.546, 7.373, 9.738], [1.063, 3.665, 15.443], [0.461, 9.756, 5.352], [10.016, 8.056, 10.854], [0.999, 1.764, 8.614], [4.216, 4.826, 10.738], [2.16, 6.698, 7.442], [3.258, 7.569, 11.587], [2.626, 0.46, 13.724], [4.944, 6.432, 6.979], [1.363, 0.512, 5.961], [5.038, 1.717, 10.265], [9.078, 0.755, 16.205], [7.773, 0.113, 8.206], [3.73, 0.867, 9.801], [8.379, 9.39, 6.036], [4.022, 2.192, 15.032], [7.14, 9.61, 7.093], [4.124, 10.233, 6.842], [3.674, 7.267, 7.614], [6.449, 6.237, 11.659], [10.28, 2.947, 6.442], [3.39, 7.129, 13.146], [9.002, 7.863, 13.62], [4.113, 8.384, 10.52], [6.568, 2.298, 10.464], [1.699, 4.592, 11.532], [0.056, 8.493, 7.498], [9.87, 8.713, 6.046], [7.069, 7.724, 11.318], [7.042, -0.127, 14.878], [4.66, 8.007, 13.71], [3.456, 2.851, 12.5], [5.39, 4.587, 16.13], [7.425, 1.621, 11.64], [9.252, 5.818, 6.495], [8.962, 2.128, 6.98], [6.537, 3.858, 10.86], [8.261, 2.454, 12.826], [9.746, 4.379, 5.851], [3.961, 7.389, 9.209], [6.796, 8.162, 7.756], [7.65, 5.815, 6.9], [4.055, 0.388, 8.336], [0.745, 3.134, 7.758], [3.552, 9.933, 10.563], [5.026, 6.127, 23.04], [7.38, 0.726, 18.675], [3.313, 1.499, 20.161], [5.031, 6.251, 17.237], [5.026, 2.243, 24.513], [7.977, 7.155, 16.918], [3.276, 3.539, 24.143], [3.429, 9.044, 17.985], [1.526, 2.244, 24.516], [6.777, 8.79, 24.141], [10.276, -0.24, 22.755], [6.776, 2.289, 22.559], [8.582, 6.233, 20.789], [5.028, 7.495, 24.511], [5.026, 9.936, 24.565], [3.485, 7.42, 16.644], [3.274, 2.288, 22.558], [2.424, 0.869, 15.93], [3.276, 8.79, 24.141], [1.382, 1.211, 20.925], [6.774, 3.539, 24.143], [10.23, 2.319, 20.53], [0.507, 8.231, 19.558], [5.102, 5.881, 20.88], [3.276, -0.239, 22.752], [1.751, 9.65, 16.682], [8.524, 6.126, 23.041], [10.28, 7.54, 22.555], [3.598, 7.464, 19.323], [8.595, 1.205, 20.895], [10.276, 8.787, 24.142], [2.718, 1.863, 17.655], [3.277, 5.012, 22.754], [2.591, 3.458, 19.92], [5.048, 0.79, 20.98], [1.526, 6.125, 23.039], [0.056, 1.887, 18.591], [-0.042, 3.914, 16.637], [6.688, 6.53, 18.42], [8.526, 7.494, 24.512], [8.526, 9.936, 24.57], [6.701, 1.829, 20.21], [0.825, 4.776, 14.338], [4.926, 2.201, 18.979], [10.277, 2.287, 22.561], [6.498, -0.079, 17.12], [10.345, 6.35, 19.763], [1.302, 3.617, 18.257], [1.631, 5.584, 18.524], [5.027, 0.876, 23.041], [3.277, 7.539, 22.556], [1.526, 4.685, 24.566], [5.026, 4.685, 24.568], [4.476, 3.08, 17.167], [1.526, 0.876, 23.043], [8.527, 2.245, 24.516], [5.391, 9.252, 18.254], [10.357, 4.158, 19.743], [8.522, 4.685, 24.569], [6.775, 5.012, 22.754], [1.623, 6.259, 20.963], [6.78, 7.54, 22.556], [1.526, 7.494, 24.51], [6.778, -0.236, 22.753], [1.527, 9.935, 24.569], [3.265, 5.455, 20.041], [10.275, 3.539, 24.145], [6.265, 7.054, 15.857], [6.152, 1.925, 16.612], [7.348, 3.531, 19.587], [8.528, 0.877, 23.044], [10.274, 5.012, 22.755], [3.374, 8.684, 15.134], [7.221, 3.133, 13.852], [4.288, 4.747, 18.379], [0.615, 0.993, 12.308], [8.444, 2.839, 17.419], [5.886, 9.517, 13.503], [8.776, 6.821, 14.812], [2.905, 10.065, 19.598], [6.291, 5.458, 14.11], [8.028, 9.029, 17.196], [5.911, 8.302, 20.408], [6.079, 1.793, 14.697], [2.155, 8.307, 20.632], [2.409, 4.021, 16.364], [1.076, 2.106, 15.0], [1.127, 6.51, 16.24], [8.975, 1.15, 13.563], [10.09, 10.021, 18.267], [4.217, -0.314, 16.174], [6.951, 5.32, 20.176], [9.478, 9.278, 14.271], [5.163, 0.834, 13.161], [9.598, 6.501, 17.822], [0.138, 4.874, 12.576]]}, "run_times": ["melt and quench of 2 cells with the learned potential PET-MAD, 64 runs (168 atoms): 3,238 to 5,884 s each on 4 vCPUs (AMD EPYC, Intel Xeon).", "r²SCAN relaxation, 128 runs (168 atoms): 125 to 979 s each on 16 vCPUs (AMD EPYC, Intel Xeon).", "HSE06 single point, 4 runs (168 atoms): 448 to 914 s each on 16 vCPUs (AMD EPYC, Intel Xeon)."]}